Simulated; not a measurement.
{"formula": "TiMnRh4Zn2", "space_group": "P4/mmm", "property": "altermagnetism and spin splitting", "method": {"name": "r²SCAN", "program": "dft", "known_error": "Its classing of a given order agreed with a second analysis for all 137 antiferromagnets in our tests, so it is as sure as the calculated order and structure."}, "notes": ["In the calculated order, spins are opposed in half of the Mn–Mn pairs at 4.26 Å and in all at 6.03 Å. The real crystal's pattern can be another.", "The remaining notes are on the crystal's structure and ground state.", "r²SCAN can give a metal moments that are too large, or that the real one lacks, and can choose the wrong order."], "values": {"is_altermagnet": false, "largest_spin_moment_within_a_sphere_μB": 3.82}, "structure": {"cell": {"a": 4.259, "c": 6.032}, "sites": [["Ti", "1a", 0, 0, 0], ["Mn", "1d", 0.5, 0.5, 0.5], ["Rh", "4i", 0, 0.5, 0.2497], ["Zn", "1b", 0, 0, 0.5], ["Zn", "1c", 0.5, 0.5, 0]], "relaxed_in": "r²SCAN", "starting_structure": "a calculated one from the Open Quantum Materials Database"}, "ground_state": {"method": "r²SCAN", "program": "dft", "energy_above_hull_meV_per_atom": 0, "magnetic_order": "antiferromagnetic"}, "notes_on_the_results": {"notes": ["It isn't an altermagnet, since a translation takes one spin's atoms to the other's, which makes the two spins' bands the same at every k-point. None of the orders that were searched is one."]}}